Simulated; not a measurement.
{"formula": "Ti2CuSi4", "space_group": "Cmcm", "property": "electric field gradients and quadrupole couplings", "method": {"name": "r²SCAN", "program": "dft", "known_error": "In our tests on 74 crystals, 83 quadrupole couplings of various elements lay typically 10% from the measured ones, and within 25% four times in five, though small ones can be far off."}, "notes": ["The gradients are for atoms at rest. Vzz is the tensor's principal value of largest size. A coupling is the size of eQVzz/h, for the isotope's tabulated quadrupole moment Q (Stone, IAEA, INDC(NDS)-0833, 2021). A site's number counts its element's sites in the structure's order."], "structure": {"cell": {"a": 3.551, "b": 30.645, "c": 3.563}, "sites": [["Ti", "4c", 0, 0.045, 0.25], ["Ti", "4c", 0, 0.3256, 0.25], ["Cu", "4c", 0, 0.75, 0.25], ["Si", "4c", 0, 0.1981, 0.25], ["Si", "4c", 0, 0.474, 0.25], ["Si", "4c", 0, 0.6109, 0.25], ["Si", "4c", 0, 0.8892, 0.25]], "relaxed_in": "r²SCAN", "starting_structure": "a calculated one, made by putting other elements into a structure from the Materials Project or the Crystallography Open Database and relaxing it with the learned potential PET-OMat"}, "values": {"sites": {"Ti1": {"Vzz_1e21_V_per_m2": -0.98, "asymmetry": 0.29, "isotope": "49Ti", "quadrupole_coupling_size_MHz": 5.88, "highest_NQR_line_MHz": 1.25}, "Ti2": {"Vzz_1e21_V_per_m2": -0.52, "asymmetry": 0.13, "isotope": "49Ti", "quadrupole_coupling_size_MHz": 3.13, "highest_NQR_line_MHz": 0.67}, "Cu": {"Vzz_1e21_V_per_m2": 1.29, "asymmetry": 0.06, "Vzz_axis": "along b", "isotope": "63Cu", "quadrupole_coupling_size_MHz": 6.87, "highest_NQR_line_MHz": 3.44}, "Si1": {"Vzz_1e21_V_per_m2": 3.77, "asymmetry": 0.01}, "Si2": {"Vzz_1e21_V_per_m2": 4.13, "asymmetry": 0.31}, "Si3": {"Vzz_1e21_V_per_m2": -2.36, "asymmetry": 0.42}, "Si4": {"Vzz_1e21_V_per_m2": -2.16, "asymmetry": 0.52}}}, "ground_state": {"method": "r²SCAN", "program": "dft", "energy_above_hull_meV_per_atom": 0, "magnetic_order": "none"}, "notes_on_the_results": {"notes": ["By Löwdin's projections, Cu's d orbitals hold 9.69 electrons, and dxy + dx²−y² − (dxz + dyz)/2 − dz² is +0.03, with z along the axis of Vzz. These counts move charge from anions to cations, so they compare only between sites with like neighbours, and to about 0.03 electron. A positive imbalance makes Vzz more positive, but uneven p orbitals, which aren't counted, often outweigh it.", "At Ti1, Ti2, Si1, Si2, Si3 and Si4, a coarser mesh of k-points may change the gradient by up to a quarter, or by 0.04 × 10²¹ V/m² where it is small."]}, "run_times": {"this_property": ["r²SCAN single point with electric field gradients, 2 runs (14 atoms): 14 s (630 k-points) and 17 s (1,200 k-points) on 16 vCPUs (AMD EPYC).", "r²SCAN single point (14 atoms, 630 k-points): 18 s on 16 vCPUs (AMD EPYC).", "Together these used 13 vCPU-minutes."]}}